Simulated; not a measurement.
{"formula": "ScSe", "space_group": "P6_3/mmc", "property": "orbital make-up of the electronic states", "method": {"name": "r²SCAN, with Löwdin's projections of the states", "program": "our DFT code", "known_error": "In our tests on 61 crystals, our DFT code and VASP agreed within 0.05 eV on a centre and 1 point on a share nine times in ten, but another choice of orbitals often changes a share by 10 to 60% of itself, and typically moves a centre by 0.1 eV, or by 0.3 for an early metal's d and 0.7 for a metal's p."}, "notes": ["Our DFT code projects the states on free atoms' orbitals, made orthogonal by Löwdin's method, and our own script averages over energy, so counts and shares are approximate.", "A shell's centre is the mean energy of the middle 80% of its filled states, over all its element's atoms, and its marks are the means around their 10% and 90% points. Its count includes its share of the bonds, so a formally empty shell has one too.", "Energies are from the Fermi level, and states are counted down to −17 eV. A shell may have gaps between its marks, so its centre is a mean and needn't be a level. Weight in a distant band can pull a mark far out, and the centre too.", "Densities of states are of both spins, and are converged to about 5%, except beside narrow peaks and in dips. Those at the Fermi level are averaged over about 0.1 eV, so beside a steep edge they take in its tail.", "The rest of the states lies in shells that aren't named, such as most elements' outer s, or in no orbital, as between the atoms. Most metals' empty p shells aren't projected on, so their neighbours' counts and shares take in part of that weight.", "The d shell of Sc is wide enough to take in part of the neighbours' states, so its weight in the filled states and at the Fermi level can be too high.", "These states are calculated without spin–orbit coupling, which would split Se 4p."], "structure": {"cell": {"a": 3.82, "c": 12.897}, "sites": [["Sc", "4f", "1/3", "2/3", 0.6174], ["Se", "2a", 0, 0, 0], ["Se", "2c", "1/3", "2/3", 0.25]], "relaxed_in": "r²SCAN", "starting_structure": "a calculated one from the Open Quantum Materials Database"}, "values": {"filled_shells": {"Sc 3d": {"electrons_per_atom": 2.0, "centre_eV": -3.2, "lower_mark_eV": null, "upper_mark_eV": -0.4}, "Se 4p": {"electrons_per_atom": 4.7, "centre_eV": -5.23, "lower_mark_eV": -6.7, "upper_mark_eV": -4.0}}, "states_at_the_fermi_level_per_eV_per_atom": 0.45, "mean_states_per_eV_per_atom_in_ranges_from_the_fermi_level": {"−1.5 to 0 eV": 0.33, "−0.3 to 0 eV": 0.3, "0 to 0.3 eV": 0.64, "0 to 1.5 eV": 1.13}, "shares_at_the_fermi_level_percent": {"Sc 3d": 90, "Se 4p": 4, "the rest": 6}, "states_at_the_fermi_level_per_eV_per_atom_of_its_element": {"Sc 3d": 0.81, "Se 4p": 0.032}}, "ground_state": {"method": "r²SCAN", "program": "our DFT code", "energy_above_hull_meV_per_atom": 0, "magnetic_order": "none"}, "notes_on_the_results": {"notes": ["Part of Sc 3d lies far down, among the s bands, which pull its lower mark down to −9.0 eV, so that isn't given as a value.", "Within 1.5 eV of the Fermi level the density of states, per eV and atom and averaged over about 0.1 eV, is highest (2.09) at the upper end of that range. Within 1.5 eV of the Fermi level it is lowest (0.099) at the lower end of that range."]}, "run_times": {"this_property": ["Our DFT code, r²SCAN single point with density of states (8 atoms, 363 k-points, 2,000-point k-mesh for the density of states): 26 s on 4 vCPUs (AMD EPYC)."]}}